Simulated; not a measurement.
{"formula": "LiBaB9O15", "space_group": "R3c", "property": "refractive index and optical absorption", "method": {"name": "r²SCAN by independent particles, moved to HSE06's gap, without excitons, local fields, phonons or spin–orbit coupling", "program": "dft", "known_error": "In our tests on 54 crystals with direct gaps over 1.2 eV, it missed the refractive index measured below the gap by 3% on average, while Abbe numbers were about a quarter too high, and absorption near the edge was often only half the measured."}, "notes": ["The onsets share the error of HSE06's gap. In our tests on 19 crystals other than halides to which it gave over 6 eV, HSE06 missed the measured gap, mostly an edge of absorption, by 0.65 eV on average, and was usually too narrow.", "The remaining notes are on the crystal's structure and ground state.", "The gap in r²SCAN is typically 20 to 30% too narrow, by our tests."], "structure": {"cell": {"a": 11.001, "c": 17.074}, "sites": [["Li", "6a", 0, 0, -0.0001], ["Ba", "6a", 0, 0, 0.2389], ["B", "18b", -0.0014, 0.43, 0.4831], ["B", "18b", 0.0656, 0.2684, 0.4222], ["B", "18b", 0.1296, 0.3984, 0.2111], ["O", "18b", 0.0168, 0.2682, 0.2053], ["O", "18b", 0.079, 0.3972, 0.4273], ["O", "18b", 0.1048, 0.5513, 0.0267], ["O", "18b", 0.1603, 0.4958, 0.1506], ["O", "18b", 0.2184, 0.4405, 0.2729]], "relaxed_in": "r²SCAN", "starting_structure": "a measured one from the Crystallography Open Database"}, "values": {"refractive_index_at_long_wavelengths": 1.54, "electronic_permittivity": 2.38, "refractive_index_at_589_nm": 1.55, "birefringence_at_long_wavelengths": 0.003, "birefringence_at_589_nm": 0.003, "abbe_number": 83, "onset_of_direct_absorption_at_1_per_μm_eV": 8.06, "onset_above_band_gap_eV": 0.62, "onset_of_direct_absorption_at_10_per_μm_eV": 8.94, "direct_absorption_at_589_nm_per_μm": 0, "efficiency_of_an_ideal_solar_cell_0.5_μm_thick_by_direct_absorption_percent": 0.0}, "ground_state": {"method": "r²SCAN", "program": "dft", "energy_above_hull_meV_per_atom": 0, "magnetic_order": "none"}, "notes_on_the_results": {"notes": ["Every transition is moved up by 1.20 eV, which makes the least direct gap 7.45 eV, as in HSE06. That is also its band gap.", "The transition across r²SCAN's least direct gap, at Γ, is weak: its Kane energy 2|p|²/m is 0.03 eV, as a mean over polarisations (0.00 across c and 0.09 along c). The first transition at that point whose mean Kane energy is 1 eV or more lies 1.08 eV higher.", "Direct absorption that is under 1 per μm, but can still matter in a thick piece, begins at the least direct gap of 7.45 eV.", "Some polarisation reaches 1 per μm at 7.92 eV, and at 8.29 eV all of them do, a spread of 0.38 eV. By axis, it is first reached at 8.29 eV across c and 7.92 eV along c.", "Up to 14 eV, the mean ε₂, smoothed, has peaks of 2.1 at 10.2 eV and 2.5 at 11.6 eV."]}, "run_times": {"this_property": ["HSE06 single point with band energies (52 atoms, 3×3×3 k-mesh, bands at 3 k-points): 97 s on 16 vCPUs (AMD EPYC).", "r²SCAN single point with independent-particle optics, 2 runs (52 atoms, 32 k-points): 25 s (1 k-point for the optics, 107 empty bands) and 33 min (156 empty bands) on 16 vCPUs (AMD EPYC).", "Together these used 9.4 vCPU-hours."]}}